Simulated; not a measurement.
{"formula": "Nb12RuSn3", "space_group": "Pmmm", "property": "orbital make-up of the electronic states", "method": {"name": "r²SCAN, with Löwdin's projections of the states", "program": "our DFT code", "known_error": "In our tests on 61 crystals, our DFT code and VASP agreed within 0.05 eV on a centre and 1 point on a share nine times in ten, but another choice of orbitals often changes a share by 10 to 60% of itself, and typically moves a centre by 0.1 eV, or by 0.3 for an early metal's d and 0.7 for a metal's p."}, "notes": ["Our DFT code projects the states on free atoms' orbitals, made orthogonal by Löwdin's method, and our own script averages over energy, so counts and shares are approximate.", "A shell's centre is the mean energy of the middle 80% of its filled states, over all its element's atoms, and its marks are the means around their 10% and 90% points. Its count includes its share of the bonds, so a formally empty shell has one too.", "Energies are from the Fermi level, and states are counted down to −12 eV, or −17 for Nb 4d, Sn 5s and Sn 5p. A shell may have gaps between its marks, so its centre is a mean and needn't be a level. Weight in a distant band can pull a mark far out, and the centre too.", "Densities of states are of both spins, and are converged to about 5%, except beside narrow peaks and in dips. Those at the Fermi level are averaged over about 0.1 eV, so beside a steep edge they take in its tail.", "The rest of the states lies in shells that aren't named, such as most elements' outer s, or in no orbital, as between the atoms. Most metals' empty p shells aren't projected on, so their neighbours' counts and shares take in part of that weight.", "These states are calculated without spin–orbit coupling, which would split Sn 5p."], "structure": {"cell": {"a": 5.252, "b": 5.255, "c": 10.556}, "sites": [["Nb", "2m", 0, 0.2572, 0], ["Nb", "2n", 0, 0.2435, 0.5], ["Nb", "2s", 0.5, 0, 0.1159], ["Nb", "2s", 0.5, 0, 0.37], ["Nb", "4x", 0.2559, 0.5, 0.2413], ["Ru", "1f", 0.5, 0.5, 0], ["Sn", "1h", 0.5, 0.5, 0.5], ["Sn", "2q", 0, 0, 0.2505]], "relaxed_in": "r²SCAN", "starting_structure": "a calculated one from the Alexandria database"}, "values": {"filled_shells": {"Nb 4d": {"electrons_per_atom": 4.3, "centre_eV": -2.0, "lower_mark_eV": -4.1, "upper_mark_eV": -0.4}, "Ru 4d": {"electrons_per_atom": 7.1, "centre_eV": -2.73, "lower_mark_eV": -3.9, "upper_mark_eV": -1.2}, "Sn 5s": {"electrons_per_atom": 1.2, "centre_eV": -8.51, "lower_mark_eV": -9.1, "upper_mark_eV": -5.6}, "Sn 5p": {"electrons_per_atom": 2.8, "centre_eV": -3.37, "lower_mark_eV": -4.9, "upper_mark_eV": -1.3}}, "states_at_the_fermi_level_per_eV_per_atom": 0.78, "mean_states_per_eV_per_atom_in_ranges_from_the_fermi_level": {"−1.5 to 0 eV": 1.0, "−0.3 to 0 eV": 0.83, "0 to 0.3 eV": 0.81, "0 to 1.5 eV": 0.66}, "shares_at_the_fermi_level_percent": {"Nb 4d": 84, "Sn 5p": 4, "Ru 4d": 3, "Sn 5s": 1, "the rest": 9}, "states_at_the_fermi_level_per_eV_per_atom_of_its_element": {"Nb 4d": 0.87, "Ru 4d": 0.44, "Sn 5s": 0.021, "Sn 5p": 0.15}}, "ground_state": {"method": "r²SCAN", "program": "our DFT code", "energy_above_hull_meV_per_atom": 4, "magnetic_order": "none"}, "notes_on_the_results": {"notes": ["Within 1.5 eV of the Fermi level the density of states, per eV and atom and averaged over about 0.1 eV, is highest (1.27) at −1.45 eV. Within 1.5 eV of the Fermi level it is lowest (0.50) at +1.30 eV."]}, "run_times": {"this_property": ["Our DFT code, r²SCAN single point with density of states (16 atoms, 196 k-points, 1,183-point k-mesh for the density of states): 59 s on 16 vCPUs (AMD EPYC)."]}}